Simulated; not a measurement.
{"formula": "CuAlS2", "space_group": "I-42d", "property": "spin–orbit splittings at the band edges", "method": {"name": "r²SCAN with spin–orbit coupling", "program": "dft", "known_error": "In our tests on 11 semiconductors with no atom heavier than tellurium, r²SCAN's split-off energies were typically 5% under the measured ones (in Carrier and Wei, arXiv:cond-mat/0403409), while its gaps are usually too narrow, and its spin splittings have had only one test against measurement (Sakano et al., arXiv:1205.3005)."}, "notes": ["The bands, and so the gap, were made self-consistent with spin–orbit coupling, with no atom moved.", "The remaining notes are on the crystal's structure and ground state.", "r²SCAN puts Cu's and Ag's filled d levels too high, so such a compound's gap is typically 0.6 to 1.1 eV too narrow, and can close."], "values": {"r²SCAN_gap_without_the_coupling_eV": 2.28, "r²SCAN_gap_with_the_coupling_eV": 2.27, "valence_top_at": "Γ", "conduction_bottom_at": "Γ", "valence_spin_splitting_meV": 0, "valence_spin_splitting_coefficient_α_eV_Å": "under 0.05", "conduction_spin_splitting_meV": 0, "conduction_spin_splitting_coefficient_α_eV_Å": "under 0.05"}, "measured": ["The measured band gap is 3.55 eV, as the free exciton's energy, at 10 or 77 K, by photoluminescence, on a single crystal, taken here to be of the form with space group I-42d (Shirakata et al., Japanese Journal of Applied Physics, 1992).", "A measured gap includes the effects of vibrations and of spin–orbit coupling, which usually narrow it, and an optical one is lower again by the exciton's binding. Where the gap is indirect, a value that isn't said to be direct or indirect may be the lowest direct gap.", "Measured: band gap 3.49 eV (chalcopyrite).", "Measured: band gap 3.5 eV (chalcopyrite)."], "structure": {"cell": {"a": 5.294, "c": 10.478}, "sites": [["Cu", "4a", 0, 0, 0], ["Al", "4b", 0, 0, 0.5], ["S", "8d", 0.2568, 0.25, 0.125]], "relaxed_in": "r²SCAN", "starting_structure": "a measured one from the Crystallography Open Database"}, "ground_state": {"method": "r²SCAN", "program": "dft", "energy_above_hull_meV_per_atom": 0, "magnetic_order": "none"}, "notes_on_the_results": {"notes": ["Without the coupling, the valence edge at Γ has three levels within 169 meV. With it, the second pair of levels there lies 159 meV lower than the first, and the third 195 meV lower. The closest fit to one threefold level has a split-off energy of 62 meV. That doesn't count as a value, since unrelated levels can fit an energy so far under their spread by chance.", "Without the coupling, the conduction edge isn't a threefold level that lies clear of the other bands, so it gets no split-off energy.", "Spins at the valence edge: the band's two branches lie within 1 meV of each other. Near Γ they have no splitting that is linear in k, or one with a coefficient under 0.05 eV Å.", "Spins at the conduction edge: the band's two branches lie within 1 meV of each other. Near Γ they have no splitting that is linear in k, or one with a coefficient under 0.05 eV Å."]}, "run_times": {"this_property": ["r²SCAN+SOC single point with band energies (8 atoms, 75 k-points, with a search for the band edges): 32 s on 16 vCPUs (Intel Xeon)."]}}